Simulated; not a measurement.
{"material": "amorphous Ge₁₃Se₈₇", "family": "selector and phase-change alloys", "design": {"base": "Se", "second": "Ge", "second_percent": 13, "third": null, "third_percent": 0, "fourth": null, "fourth_percent": 0}, "nominal_atomic_percent": {"Ge": 13.0, "Se": 87.0}, "method": "One cell of this glass, which learned potentials quenched from the melt and DFT then relaxed. One cell's values scatter about the glass's. The melts were cooled under a load, which was chosen to bring six trial glasses near their measured densities. So fast a quench leaves more disorder than a real glass has, and the composition may really crystallise or unmix. VASP then calculated the cells in r²SCAN+rVV10 at one k-point, without spin. A cell counts as relaxed if no force is over 0.15 eV/Å. A learned potential proposes how the ions follow a strain or a field, and directions in which it slides are pinned. That can leave one cell's modulus a fifth too high. The moduli are Voigt's averages, an upper bound. Neighbours are counted within 0.4 Å of the sum of their covalent radii but not across four-membered rings, and their means are over the atoms. The mean bond length averages each kind of bond's median. The formation energy is from the elements' crystals and molecules, whose runs had their own cutoff and k-meshes, with no correction. The electrons' responses are plain r²SCAN's. The spectrum is of independent electrons on a finer mesh, with the empty bands raised by HSE06's shift. Tauc's line is fitted where α is 100,000 to 400,000 per cm. The index is at 1550 nm, from that spectrum alone. The index leaves out the defects' absorption, below the Tauc gap or under 0.25 eV in r²SCAN. A nearly gapless cell's index can be a fifth from the others'.", "check_against_measurements": {"summary": "Against measurements on chalcogenide films and glasses, this method's mean error, and its root-mean-square error in a change, were: density 3% low and 4% (32 cases, and 1 with no value); Young's modulus 14% low and 20% (32 cases); index 7% high and 11% (18 cases); dielectric constant κ 4% high and 24% (8 cases, and 2 with no value); Tauc gap 22% low and 29% (27 cases). Over amorphous materials of all sorts, they were 1% high and 2% for 50 bond lengths, and 1% high and 13% for 53 coordination numbers. Between like materials the Tauc gap did no better than predicting no change. There were too few cases to judge dielectric constant κ. No formation energy or thermal conductivity was compared.", "properties": {"density": {"bar": "met", "least_change_taken_as_resolved": "10%"}, "Young's modulus": {"bar": "missed, with an error in a change of 20%, against a bar of 13% and 44% for predicting no change", "least_change_taken_as_resolved": "22%"}, "refractive index": {"bar": "missed, with an error in a change of 11%, against a bar of 3.5% and 22% for predicting no change", "least_change_taken_as_resolved": "13%"}, "mean bond length": {"bar": "missed, with an error in a change of 2.7% among films, against a bar of 2% and 22% for predicting no change", "least_change_taken_as_resolved": "4%"}, "mean coordination number": {"bar": "missed, with an error in a change of 13% (15% among films), against a bar of 10% and 69% for predicting no change", "least_change_taken_as_resolved": "17%"}}, "failed": {"Tauc gap, between like materials": "an error in a change of 29%, against a bar of 9% and 24% for predicting no change"}}, "atoms_in_the_cell": {"Ge": 13, "Se": 87}, "density_g_per_cm3": 4.231, "youngs_modulus_gpa": 12.535, "mean_coordination": 2.26, "mean_bond_length_angstrom": 2.367, "formation_energy_ev_per_atom": -0.023, "bulk_modulus_gpa": 10.92, "shear_modulus_gpa": 4.789, "failures": [], "structure_from_the_learned_potential": {"cubic_cell_side_angstrom": 14.523, "positions_angstrom": {"Ge": [[4.892, 6.14, 3.11], [2.108, 7.214, 13.059], [3.602, 5.611, 10.889], [13.309, 3.857, 6.317], [9.42, 0.497, 10.984], [3.873, 0.805, 2.01], [7.099, 13.541, 2.61], [6.85, 13.614, 10.06], [3.856, 7.457, 5.703], [3.21, 14.008, 10.243], [1.297, 2.34, 1.688], [12.86, 8.037, 8.721], [9.011, 5.149, 0.893]], "Se": [[9.704, 2.823, 4.821], [10.326, 6.789, 14.305], [12.42, 3.963, 12.243], [0.195, 9.495, 9.051], [4.281, 9.868, 14.389], [7.906, 13.968, 0.398], [0.007, 4.047, 2.814], [12.405, 7.5, 6.401], [10.692, 10.279, 13.234], [3.353, 0.902, 6.894], [12.056, 7.067, 2.959], [2.163, 9.078, 6.19], [4.544, 6.426, 0.774], [8.867, 11.609, 5.312], [5.591, 10.779, 8.055], [8.94, 2.092, 2.637], [9.702, 1.784, 12.974], [12.634, 6.193, 11.701], [7.743, 9.148, 14.329], [0.287, 8.695, 12.666], [4.106, 7.714, 11.861], [12.957, 2.899, 4.116], [4.8, 6.818, 7.81], [0.16, 2.245, 14.071], [2.842, 12.15, 8.851], [8.165, 4.716, 8.675], [13.149, 13.108, 5.572], [1.582, 10.527, 11.956], [5.368, 3.965, 11.126], [0.907, 12.721, 7.631], [4.027, 1.435, 9.105], [8.722, 12.752, 11.248], [3.341, 12.216, 4.723], [11.399, 0.119, 6.281], [12.314, 11.039, 6.163], [13.884, 11.827, 2.597], [5.583, 8.122, 4.227], [8.318, 6.049, 2.993], [2.62, 11.386, 13.892], [5.629, 0.653, 3.575], [6.27, 0.981, 14.242], [7.543, 1.337, 9.781], [1.75, 1.94, 12.423], [2.173, 10.265, 4.171], [12.283, 6.029, 0.844], [10.599, 13.618, 8.165], [11.298, 9.231, 10.057], [1.712, 5.028, 12.199], [2.923, 5.577, 8.612], [1.679, 0.278, 2.799], [10.737, 10.438, 4.494], [9.447, 7.78, 10.422], [6.587, 4.46, 3.214], [7.935, 2.126, 6.159], [10.481, 3.301, 1.386], [2.149, 2.753, 6.276], [7.339, 9.25, 7.739], [2.342, 7.332, 0.894], [11.316, 3.511, 7.554], [7.134, 5.104, 12.095], [2.973, 5.645, 4.409], [14.098, 9.811, 1.452], [6.127, 11.402, 2.528], [3.527, 3.112, 1.474], [12.651, 11.507, 13.293], [10.084, 5.593, 7.72], [9.383, 10.494, 0.769], [14.116, 8.141, 3.105], [4.332, 14.218, 14.498], [5.029, 13.15, 11.503], [10.034, 3.784, 11.835], [14.253, 6.087, 6.169], [12.251, 0.002, 0.845], [1.287, 14.233, 11.604], [6.5, 12.93, 7.807], [5.561, 11.467, 4.797], [12.068, 13.747, 13.068], [13.849, 11.69, 9.024], [11.53, 0.426, 9.894], [11.719, 12.71, 2.161], [6.274, 10.559, 13.153], [13.769, 6.043, 9.609], [7.631, 9.13, 10.144], [6.83, 4.098, 6.82], [6.924, 4.522, 14.448], [0.216, 2.567, 7.679], [8.908, 13.671, 4.167]]}}, "structure_relaxed_by_dft": {"cubic_cell_side_angstrom": 14.529, "positions_angstrom": {"Ge": [[4.664, 6.068, 2.92], [2.028, 7.56, 13.002], [3.541, 6.136, 10.754], [13.274, 3.65, 6.232], [9.563, 0.552, 11.07], [3.962, 0.714, 1.973], [7.198, 13.395, 2.668], [7.031, 13.66, 10.053], [3.512, 7.493, 5.424], [3.398, 14.022, 10.14], [1.327, 2.22, 1.582], [13.128, 7.788, 8.675], [8.786, 5.202, 0.856]], "Se": [[9.556, 2.652, 4.792], [10.131, 6.854, 14.29], [12.212, 3.981, 12.402], [0.635, 8.971, 9.052], [4.275, 9.89, 14.503], [8.013, 13.708, 0.436], [14.256, 3.762, 2.551], [12.617, 7.409, 6.341], [10.574, 10.449, 13.394], [3.351, 0.858, 6.814], [11.893, 6.862, 2.942], [1.885, 9.207, 5.862], [4.401, 6.416, 0.575], [8.925, 11.447, 5.405], [5.888, 10.658, 8.232], [8.733, 2.091, 2.584], [9.792, 1.742, 13.13], [12.785, 6.102, 11.753], [7.704, 9.244, 14.435], [0.122, 8.978, 12.811], [3.852, 8.304, 11.653], [13.017, 2.51, 4.097], [4.551, 6.753, 7.444], [0.305, 2.281, 13.908], [3.055, 12.125, 8.785], [8.163, 4.903, 8.443], [13.281, 13.14, 5.727], [1.346, 11.011, 12.594], [5.613, 4.886, 10.729], [0.908, 12.456, 7.872], [4.257, 1.388, 8.953], [8.874, 12.797, 11.284], [3.382, 12.278, 4.626], [11.454, 0.084, 6.307], [12.405, 11.063, 6.279], [13.754, 11.746, 2.765], [5.358, 8.057, 4.055], [8.042, 5.999, 2.987], [2.527, 11.442, 0.053], [5.705, 0.517, 3.568], [6.515, 0.874, 14.305], [7.699, 1.402, 9.846], [1.919, 2.007, 12.266], [2.158, 10.431, 3.872], [12.075, 5.98, 0.738], [10.759, 13.689, 8.291], [11.601, 9.137, 9.912], [1.849, 5.33, 12.203], [2.63, 5.903, 8.57], [1.715, 0.112, 2.615], [10.883, 10.411, 4.593], [9.879, 7.598, 10.572], [6.33, 4.383, 3.112], [7.831, 2.027, 6.22], [10.289, 3.393, 1.422], [2.122, 2.727, 6.32], [7.578, 9.085, 8.05], [2.301, 7.559, 0.825], [11.277, 3.508, 7.508], [6.937, 6.035, 12.259], [2.625, 5.704, 4.095], [13.834, 9.778, 1.496], [6.213, 11.259, 2.628], [3.567, 3.026, 1.498], [12.592, 11.593, 13.44], [10.058, 5.593, 7.314], [9.378, 10.522, 0.975], [13.906, 8.052, 3.07], [4.484, 14.223, 14.436], [5.182, 13.23, 11.476], [9.819, 3.807, 12.055], [14.31, 5.829, 6.018], [12.352, 0.092, 1.018], [1.428, 14.332, 11.417], [6.753, 12.833, 7.838], [5.529, 11.382, 4.864], [12.121, 13.874, 13.241], [14.223, 11.124, 9.393], [11.682, 0.56, 9.981], [11.678, 12.836, 2.315], [6.251, 10.684, 13.305], [13.622, 5.654, 9.559], [8.016, 8.922, 10.42], [6.723, 4.026, 6.777], [6.753, 4.62, 14.232], [0.179, 2.438, 7.689], [8.901, 13.551, 4.369]]}}, "run_times": ["melt and quench on a learned NEP in LAMMPS, and an anneal on PET-MAD-S 1.6, 6 runs (100 atoms): 1,017 to 1,176 s each on 4 vCPUs (AMD EPYC).", "r²SCAN+rVV10 relaxation in VASP, 6 runs (100 atoms): 419 to 1,394 s each on 16 vCPUs (AMD EPYC, Intel Xeon).", "r²SCAN response to a field in VASP, 4 runs (100 atoms): 1,556 to 2,713 s each on 16 vCPUs (AMD EPYC, Intel Xeon).", "r²SCAN+rVV10 force constants in VASP, 4 runs (100 atoms): 527 to 713 s each on 16 vCPUs (AMD EPYC).", "r²SCAN+rVV10 elastic constants in VASP, 6 runs (100 atoms): 712 to 1,462 s each on 16 vCPUs (AMD EPYC, Intel Xeon).", "HSE06 levels in VASP, 4 runs (100 atoms): 146 to 240 s each on 16 vCPUs (AMD EPYC, Intel Xeon).", "r²SCAN optical spectrum in VASP, 4 runs (100 atoms): 519 to 1,021 s each on 16 vCPUs (AMD EPYC)."]}